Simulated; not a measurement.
{"formula": "CsCeS2F", "space_group": "P2_1/m", "property": "orbital make-up of the electronic states", "method": {"name": "r²SCAN+rVV10, with Löwdin's projections of the states", "program": "our DFT code", "known_error": "In our tests on 61 crystals, our DFT code and VASP agreed within 0.05 eV on a centre and 1 point on a share nine times in ten, but another choice of orbitals often changes a share by 10 to 60% of itself, and typically moves a centre by 0.1 eV, or by 0.3 for an early metal's d and 0.7 for a metal's p."}, "notes": ["Our DFT code projects the states on free atoms' orbitals, made orthogonal by Löwdin's method, and our own script averages over energy, so counts and shares are approximate.", "A shell's centre is the mean energy of the middle 80% of its filled states, over all its element's atoms, and its marks are the means around their 10% and 90% points. Its count includes its share of the bonds, so a formally empty shell has one too.", "What a shell has below the lowest energy that is counted, as in the 2s bands of N, O and F, is left out, so its count can be short.", "Energies are from the valence-band top, and states are counted down to −12 eV, or −17 for Cs 5p. A shell may have gaps between its marks, so its centre is a mean and needn't be a level. Weight in a distant band can pull a mark far out, and the centre too.", "The shares of the highest filled and the lowest empty state are means over any states that are degenerate with them. Those within 0.3 eV can differ, since a flatter band nearby can outweigh that state.", "The rest of the states lies in shells that aren't named, such as most elements' outer s, or in no orbital, as between the atoms. Most metals' empty p shells aren't projected on, so their neighbours' counts and shares take in part of that weight.", "The empty d shell of Cs isn't projected on, so the other atoms' shares take in part of that weight.", "The d shell of Ce is wide enough to take in part of the neighbours' states, so its weight in the filled states can be too high.", "These states are calculated without spin–orbit coupling, which would split Ce 4f and Cs 5p.", "The remaining notes are on the crystal's structure and ground state.", "The gap in r²SCAN+rVV10 is typically 20 to 30% too narrow, by our tests."], "structure": {"cell": {"a": 8.186, "b": 4.132, "c": 9.173, "beta": 106.51}, "sites": [["Cs", "2e", 0.2055, 0.25, 0.3073], ["Ce", "2e", 0.3223, 0.25, 0.8264], ["S", "2e", 0.6618, 0.25, 0.3561], ["S", "2e", 0.6716, 0.25, 0.9695], ["F", "2e", 0.0512, 0.25, 0.7681]], "relaxed_in": "r²SCAN+rVV10", "starting_structure": "a calculated one from the Alexandria database"}, "values": {"filled_shells": {"Cs 5p": {"electrons_per_atom": 6.0, "centre_eV": -6.79, "lower_mark_eV": -7.1, "upper_mark_eV": -6.0}, "Ce 5d": {"electrons_per_atom": 1.9, "centre_eV": -2.82, "lower_mark_eV": -10.4, "upper_mark_eV": -0.6}, "Ce 4f": {"electrons_per_atom": 1.0, "centre_eV": -0.58, "lower_mark_eV": -2.8, "upper_mark_eV": -0.1}, "S 3p": {"electrons_per_atom": 4.6, "centre_eV": -0.86, "lower_mark_eV": -1.8, "upper_mark_eV": -0.2}, "F 2p": {"electrons_per_atom": 5.5, "centre_eV": -3.84, "lower_mark_eV": -4.3, "upper_mark_eV": -3.6}}, "shares_within_0.3_eV_of_the_valence_band_top_percent": {"S 3p": 79, "Ce 4f": 15, "Ce 5d": 2, "F 2p": 1, "the rest": 3}, "shares_within_0.3_eV_of_the_conduction_band_bottom_percent": {"Ce 4f": 97, "S 3p": 1, "Ce 5d": 1, "the rest": 1}, "shares_of_the_highest_filled_state_percent": {"S 3p": 78, "Ce 4f": 17, "Ce 5d": 2, "F 2p": 1, "the rest": 3}, "shares_of_the_lowest_empty_state_percent": {"Ce 4f": 99}}, "ground_state": {"method": "r²SCAN+rVV10", "program": "our DFT code", "energy_above_hull_meV_per_atom": 56, "magnetic_order": "none"}, "notes_on_the_results": {"notes": ["The highest energy at which Cs 5p holds most of the states is −6.44 eV, and the next band begins 2.30 eV above that."]}, "run_times": {"this_property": ["Our DFT code, r²SCAN+rVV10 single point with density of states (10 atoms, 72 k-points, 686-point k-mesh for the density of states): 39 s on 16 vCPUs (Intel Xeon)."]}}